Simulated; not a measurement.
{"formula": "SrMg3Si2", "space_group": "C2/m", "property": "Seebeck coefficient against doping and temperature", "of": {"carriers": "holes"}, "method": {"name": "Boltzmann equation at a constant relaxation time, on HSE06's bands with spin–orbit coupling, as our own script fitted them to its levels and r²SCAN's", "program": "The DFT code and BoltzTraP2 26.3.1", "known_error": "In our tests on five undoped semimetals at 300 K, it had the wrong sign in two, and missed the measured coefficients by 8 to 79 μV/K, while it gave another, Fe₂VAl, a false gap of about 1 eV. In later tests with the DFT code on ScAs and WSi₂, whose bands overlap by over 1 eV, it had the right signs, and missed their small coefficients by up to 7 μV/K. Our only test on a doped crystal whose bands overlap by over 0.1 eV in r²SCAN was Cu₃SbSe₄, which is really a semiconductor, and there it missed measured coefficients by up to 370 μV/K. Our checks add no k-points between the lines that a note describes, so a value can occasionally be off by several times what they show, above all where many bands cross near an edge, as in a supercell."}, "notes": ["Each mass is that of one parabolic band with as many holes and the same conductivity or Seebeck coefficient. Those are of the holes alone, and count the undoped crystal's own among them.", "The values without an axis are for grains of all orientations side by side. In so low a symmetry the axes are the conductivity's principal ones, which are found anew at each doping and temperature.", "While one sign of carrier conducts, the coefficient depends on how the relaxation time changes with energy, and not on its length. The second set of values has scattering in proportion to the density of states, which in doped crystals missed measurements by more, nearly always falling short, and sometimes had the wrong sign. Among undoped semimetals it had the measured sign in CoSi, NbP, NbAs, TaAs and ScAs, but on r²SCAN's bands not in Fe₂VAl.", "Doping only moves the Fermi level in the static crystal's bands, which is crude at 10²¹ per cm³. Phonon drag and polarons are left out, and whether the crystal can be so doped or so heated isn't calculated."], "caution": "Some of these results are doubtful; see the notes after them.", "values": {"net_doping_per_cm3": [1e+18, 1e+19, 1e+20, 1e+21], "seebeck_coefficient_microvolt_per_K": {"300 K": [12, 12, 11, 4], "600 K": [26, 26, 24, 13], "900 K": [39, 39, 38, 25]}, "seebeck_coefficient_with_scattering_by_density_of_states_microvolt_per_K": {"300 K": [-5, -6, -7, -9], "600 K": [3, 3, 1, -11], "900 K": [9, 9, 7, -6]}, "seebeck_coefficient_by_axis_microvolt_per_K": {"best conducting": {"300 K": [8, 8, 7, 5], "600 K": [20, 20, 19, 12], "900 K": [31, 31, 30, 21]}, "second": {"300 K": [13, 13, 12, 0], "600 K": [27, 27, 25, 8], "900 K": [42, 42, 39, 20]}, "third": {"300 K": [31, 31, 31, 24], "600 K": [55, 55, 54, 43], "900 K": [74, 74, 72, 61]}}, "conductivity_over_relaxation_time_1e18_per_ohm_m_s": {"300 K": [150, 150, 150, 160], "600 K": [140, 140, 140, 160], "900 K": [130, 130, 130, 150]}, "conductivity_over_relaxation_time_by_axis_1e18_per_ohm_m_s": {"best conducting": {"300 K": [210, 210, 210, 220], "600 K": [200, 200, 200, 220], "900 K": [190, 190, 200, 210]}, "second": {"300 K": [200, 200, 200, 210], "600 K": [180, 180, 190, 200], "900 K": [170, 170, 170, 190]}, "third": {"300 K": [33, 33, 35, 47], "600 K": [34, 34, 35, 46], "900 K": [34, 34, 35, 45]}}, "undoped_seebeck_coefficient_microvolt_per_K": {"300 K": 12, "600 K": 26, "900 K": 39}, "undoped_seebeck_coefficient_with_scattering_by_density_of_states_microvolt_per_K": {"300 K": -5, "600 K": 3, "900 K": 9}, "undoped_seebeck_coefficient_by_axis_microvolt_per_K": {"best conducting": {"300 K": 8, "600 K": 20, "900 K": 31}, "second": {"300 K": 13, "600 K": 27, "900 K": 42}, "third": {"300 K": 31, "600 K": 55, "900 K": 74}}, "undoped_conductivity_over_relaxation_time_1e18_per_ohm_m_s": {"300 K": 150, "600 K": 140, "900 K": 130}, "undoped_conductivity_over_relaxation_time_by_axis_1e18_per_ohm_m_s": {"best conducting": {"300 K": 210, "600 K": 200, "900 K": 190}, "second": {"300 K": 200, "600 K": 180, "900 K": 170}, "third": {"300 K": 33, "600 K": 34, "900 K": 34}}, "undoped_carriers_of_each_sign_per_cm3": {"300 K": 1.7e+21, "600 K": 1.7e+21, "900 K": 1.7e+21}, "fermi_level_below_the_valence_band_top_eV": {"300 K": [0.33, 0.33, 0.34, 0.42], "600 K": [0.32, 0.32, 0.33, 0.41], "900 K": [0.31, 0.31, 0.32, 0.4]}, "conductivity_mass_in_electron_masses": {"300 K": [0.44, 0.44, 0.45, 0.53], "600 K": [0.46, 0.46, 0.47, 0.54], "900 K": [0.49, 0.49, 0.5, 0.56]}, "seebeck_mass_in_electron_masses": {"300 K": [0.68, 0.68, 0.64, 0.44], "600 K": [0.81, 0.81, 0.78, 0.63], "900 K": [0.89, 0.89, 0.88, 0.77]}, "highest_power_factor_over_relaxation_time_1e10_W_per_m_K2_s": {"300 K": 2.1, "600 K": 9.3, "900 K": 20}, "doping_at_that_power_factor_per_cm3": {"300 K": 1e+17, "600 K": 1e+17, "900 K": 1e+17}, "seebeck_coefficient_at_that_power_factor_microvolt_per_K": {"300 K": 12, "600 K": 26, "900 K": 39}, "overlap_of_these_bands_eV": 0.81}, "structure": {"cell": {"a": 17.832, "b": 4.351, "c": 10.921, "beta": 104.17}, "sites": [["Sr", "2a", 0, 0, 0], ["Sr", "4i", 0.1545, 0, 0.7039], ["Mg", "2d", 0, 0.5, 0.5], ["Mg", "4i", 0.0432, 0, 0.3417], ["Mg", "4i", 0.2143, 0, 0.3933], ["Mg", "4i", 0.323, 0, 0.027], ["Mg", "4i", 0.3759, 0, 0.7879], ["Si", "4i", 0.1969, 0, 0.1359], ["Si", "4i", 0.3571, 0, 0.5346], ["Si", "4i", 0.4675, 0, 0.2117]], "relaxed_in": "r²SCAN", "starting_structure": "a calculated one from the Alexandria database"}, "ground_state": {"method": "r²SCAN", "program": "dft", "energy_above_hull_meV_per_atom": 52, "magnetic_order": "none"}, "notes_on_the_results": {"notes": ["The bands are r²SCAN's, corrected by a fit to HSE06's own levels at 48 k-points. Near the edges the fit misses a point that is left out of it by about 12 meV, on average.", "The bands have an overlap of 0.81 eV, against an overlap of 0.72 eV in r²SCAN with spin–orbit coupling. A narrow gap or an overlap can change much with the method, and these results with it. HSE06 was made self-consistent on a thin k-mesh, which can widen a narrow gap by about 0.05 eV.", "Within 0.3 eV of their top, the valence bands have maxima at a point near k = (0, 0.21, 0) (2 valleys), at the zone-boundary point k = (1, 0, −0.5) (one valley, 0.04 eV lower), at a point near k = (1, 0.12, −0.5) (2 valleys, 0.05 eV lower) and at a point near k = (0.14, 0, 0.39) (2 valleys, 0.23 eV lower). Here k is in the reciprocal axes of the conventional cell. Valleys with a barrier of under 15 meV between them count as one. Where two bands cross, the interpolation can make the crossing look like a valley.", "The sums count the calculated bands' states within 1.2 eV of the band edges, with BoltzTraP2's limit on the Fermi function's argument (fd._FD_XMAX) set to 60. For the second set, our script finds the mean squared velocity at each energy in bins of 0.005 meV, on up to eight randomly shifted k-meshes.", "BoltzTraP2 interpolated the bands from 3,528 k-points that symmetry leaves distinct, and misses further points in and around the overlap by about 6 meV. The crystal's lattice planes lie up to 10.6 Å apart, so each k-point near a band edge was put on a line of 12 across the zone, at right angles to those planes. As a check, the sums were repeated with lines of half as many, and with a Fourier series that is smoother from one line to the next, and on a coarser mesh of the interpolated bands, each time with other random shifts. That changes the given tables of Seebeck coefficients and conductivities by 2% or less, with a coefficient's size taken as at least 86 μV/K and at most 500.", "If the real crystal has a gap, even HSE06 may leave it too narrow or closed, since the structure was relaxed without one, which can move the bonds that set it.", "The undoped crystal's own electrons and holes change the coefficient by 10 μV/K or more up to 10²¹ per cm³ at 300 K, up to 10²¹ at 600 K and up to 10²¹ at 900 K, and the second set's often at heavier doping and lower temperature too. Those values hang on the overlap, and on giving electrons and holes the same relaxation time.", "The undoped values hang on the overlap, and the coefficient above all on the assumption that electrons and holes have the same relaxation time. At 300 K the two sets disagree even in its sign, so the bands alone don't settle it.", "The highest power factor is sought among the dopings of 10¹⁷ to 10²¹ per cm³ that give the coefficient the carriers' own sign, and leave the Fermi level within 0.5 eV of the overlap. At 300, 600 and 900 K it is still rising at one of those limits. At 300, 600 and 900 K its coefficient is under 100 μV/K in size, so the carriers' own conduction of heat would leave a poor thermoelectric."]}, "run_times": {"this_property": ["r²SCAN+SOC single point with band energies, 14 runs (18 atoms, 144 k-points): from 20 s (bands at 4 k-points) to 2.3 min (bands at 87 k-points) on 16 vCPUs, summing to 16 min.", "Gaussian-process model of a hybrid's correction to the bands, 4 runs: 2 to 3 s each on 4 vCPUs, summing to 9 s.", "HSE06+SOC single point with band energies, 3 runs (18 atoms, 10 k-points, light settings): from 53 s (bands at 12 k-points) to 2.6 min (bands at 18 k-points) on 32 vCPUs, summing to 5.4 min.", "r²SCAN+SOC single point with band energies, 27 runs (18 atoms, 144 k-points): from 1.7 min (bands at 102 k-points) to 6.2 min (bands at 101 k-points) on 16 vCPUs (Intel Xeon), summing to 74 min.", "BoltzTraP2, band interpolation and Boltzmann transport, 3 runs (18 atoms, 17 bands): from 2.2 min (2,637 irreducible k-points) to 3.3 min (3,528 irreducible k-points) on 16 vCPUs (AMD EPYC), summing to 8.1 min.", "BoltzTraP2, band interpolation and Boltzmann transport (18 atoms, 17 bands, 3,528 irreducible k-points): 76 s on 4 vCPUs (AMD EPYC).", "BoltzTraP2, band interpolation and search for valleys (18 atoms, 17 bands, 799 irreducible k-points): 26 s on 4 vCPUs (Intel Xeon).", "Together these used 29 vCPU-hours."]}}